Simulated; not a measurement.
{"formula": "ScIrPtZn", "space_group": "F-43m", "property": "orbital make-up of the electronic states", "method": {"name": "r²SCAN, with Löwdin's projections of the states", "program": "our DFT code", "known_error": "In our tests on 61 crystals, our DFT code and VASP agreed within 0.05 eV on a centre and 1 point on a share nine times in ten, but another choice of orbitals often changes a share by 10 to 60% of itself, and typically moves a centre by 0.1 eV, or by 0.3 for an early metal's d and 0.7 for a metal's p."}, "notes": ["Our DFT code projects the states on free atoms' orbitals, made orthogonal by Löwdin's method, and our own script averages over energy, so counts and shares are approximate.", "A shell's centre is the mean energy of the middle 80% of its filled states, over all its element's atoms, and its marks are the means around their 10% and 90% points. Its count includes its share of the bonds, so a formally empty shell has one too.", "In our tests against measurement (in arXiv:1505.05245 and arXiv:2007.11150), r²SCAN put the d states of Zn and Cd 1.6 to 3.2 eV too high.", "Energies are from the Fermi level, and states are counted down to −12 eV, or −17 for Sc 3d and Zn 3d. A shell may have gaps between its marks, so its centre is a mean and needn't be a level. Weight in a distant band can pull a mark far out, and the centre too.", "Densities of states are of both spins, and are converged to about 5%, except beside narrow peaks and in dips. Those at the Fermi level are averaged over about 0.1 eV, so beside a steep edge they take in its tail.", "The rest of the states lies in shells that aren't named, such as most elements' outer s, or in no orbital, as between the atoms. Most metals' empty p shells aren't projected on, so their neighbours' counts and shares take in part of that weight.", "The d shell of Sc is wide enough to take in part of the neighbours' states, so its weight in the filled states and at the Fermi level can be too high.", "These states are calculated without spin–orbit coupling, which would split Ir 5d and Pt 5d."], "caution": "The crystal's structure or ground state is in some doubt; see the notes after the results.", "values": {"filled_shells": {"Sc 3d": {"electrons_per_atom": 2.0, "centre_eV": -3.29, "lower_mark_eV": -6.2, "upper_mark_eV": -0.9}, "Ir 5d": {"electrons_per_atom": 8.3, "centre_eV": -2.85, "lower_mark_eV": -5.2, "upper_mark_eV": -1.6}, "Pt 5d": {"electrons_per_atom": 9.1, "centre_eV": -4.02, "lower_mark_eV": -5.8, "upper_mark_eV": -2.2}, "Zn 3d": {"electrons_per_atom": 10.0, "centre_eV": -7.43, "lower_mark_eV": -7.6, "upper_mark_eV": -6.6}}, "states_at_the_fermi_level_per_eV_per_atom": 0.25, "mean_states_per_eV_per_atom_in_ranges_from_the_fermi_level": {"−1.5 to 0 eV": 0.32, "−0.3 to 0 eV": 0.11, "0 to 0.3 eV": 0.54, "0 to 1.5 eV": 0.48}, "shares_at_the_fermi_level_percent": {"Pt 5d": 23, "Ir 5d": 21, "Sc 3d": 20, "the rest": 35}, "states_at_the_fermi_level_per_eV_per_atom_of_its_element": {"Sc 3d": 0.19, "Ir 5d": 0.21, "Pt 5d": 0.23, "Zn 3d": 0.005}}, "structure": {"cell": {"a": 6.254}, "sites": [["Sc", "4a", 0, 0, 0], ["Ir", "4c", 0.25, 0.25, 0.25], ["Pt", "4d", 0.75, 0.75, 0.75], ["Zn", "4b", 0.5, 0.5, 0.5]], "relaxed_in": "r²SCAN", "starting_structure": "a calculated one from the Alexandria database"}, "ground_state": {"method": "r²SCAN", "program": "our DFT code", "energy_above_hull_meV_per_atom": 53, "magnetic_order": "none"}, "notes_on_the_results": {"notes": ["Within 1.5 eV of the Fermi level the density of states, per eV and atom and averaged over about 0.1 eV, is highest (0.65) at +0.20 eV. Within 1.5 eV of the Fermi level it is lowest (0.087) at −0.20 eV.", "The remaining notes are on the crystal's structure and ground state.", "The crystal lies 53 meV per atom above another structure of this formula, one from Alexandria in space group Pmmm."]}, "run_times": {"this_property": ["Our DFT code, r²SCAN single point with density of states (4 atoms, 10×10×10 k-mesh, 18×18×18 k-mesh for the density of states): 27 s on 4 vCPUs (Intel Xeon)."]}}